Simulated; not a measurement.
{"formula": "BaSb", "space_group": "P-6m2", "property": "band gap under pressure", "method": {"name": "r²SCAN+rVV10, from cells of slightly less and more volume with the shape and atoms relaxed, at 0 K", "program": "dft", "known_error": "In our tests of r²SCAN on nine mostly stiff crystals without moments, the gap's dE/d ln V was on average 1.0 eV from the measured one and its dE/dP 7 meV per GPa, though a soft crystal's error per GPa can be many times that."}, "notes": ["The slopes leave out spin–orbit coupling, which can change them.", "The remaining notes are on the crystal's structure and ground state.", "With spin–orbit coupling a gap in r²SCAN+rVV10 is usually too narrow, so it needn't be nearer the real one than the gap without."], "caution": "Some of these results are doubtful; see the notes after them.", "structure": {"cell": {"a": 5.434, "c": 6.685}, "sites": [["Ba", "1a", 0, 0, 0], ["Ba", "1d", "1/3", "2/3", 0.5], ["Sb", "2i", "2/3", "1/3", 0.2238]], "relaxed_in": "r²SCAN+rVV10", "starting_structure": "a calculated one from the Alexandria database"}, "values": {"gap_slope_with_pressure_meV_per_GPa": 7.2, "gap_slope_with_log_volume_eV": -0.22, "least_direct_gap_slope_with_log_volume_eV": null, "hydrostatic_bulk_modulus_GPa": 30.0}, "ground_state": {"method": "r²SCAN+rVV10", "program": "dft", "energy_above_hull_meV_per_atom": 24, "band_gap_eV": 0.34, "band_gap_with_spin_orbit_eV": 0.19, "magnetic_order": "none"}, "notes_on_the_results": {"notes": ["With 1% less and more volume (steps of 0.01 in ln V), and the shape and atoms relaxed, the pressure changes by +0.31 and −0.29 GPa, which is a bulk modulus of 30.0 GPa. Each 1% of volume changes a by 0.28% and c by 0.45%.", "The r²SCAN+rVV10 gap changes by +2 meV when squeezed and by −2 meV when stretched, so dE/d ln V is −0.22 eV and dE/dP is 7.2 meV per GPa.", "The least direct gap changes by −15 meV when squeezed and by −14 meV when stretched. Those make no single slope. The squeezed side alone gives a dE/d ln V of 1.52 eV and the stretched side −1.41, and neither counts as a result.", "A slope of under 1 eV in the volume is within the method's error, so even its sign is unsure.", "The remaining notes are on the crystal's structure and ground state.", "Another structure of this formula, one from OQMD in space group P-62m, lies 22 meV per atom below the crystal.", "In r²SCAN+rVV10, a gap as narrow as this crystal's is often half the real one, or less."]}, "run_times": {"this_property": ["r²SCAN+rVV10 relaxation in a fixed cell, 5 runs (4 atoms, 294 k-points): from 10 s (1 step) to 17 s (4 steps) on 4 vCPUs (AMD EPYC), summing to 65 s.", "r²SCAN+rVV10 single point with band energies, 3 runs (4 atoms, 180 k-points, bands at 41 k-points): 10 to 12 s each on 4 vCPUs (AMD EPYC), summing to 34 s.", "Together these used 6.6 vCPU-minutes."]}}